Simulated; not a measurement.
{"formula": "Hf2TaAg", "space_group": "P4/mmm", "property": "relaxed structure and formation energy", "method": {"name": "r²SCAN", "program": "dft", "known_error": "On alloys and other crystals with few anions or none in our tests, it missed measured formation enthalpies by 0.05 eV per atom and volumes by 1.5% on average. Its competing phases and elements may have used any of our builds. Put on one zero, their energies agreed within 0.13 meV per atom in nine of ten, but about one magnetic run in fifty ended in another state."}, "notes": ["The values with spin–orbit coupling rest on a further run, with no atom moved. All the others leave it out.", "The hull is built from a list of measured and predicted phases of these elements, in the same method. Most of those were relaxed by a learned potential and then loosely by DFT, which in a few left the potential's cell as it was.", "In our tests the cohesive energies of 22 transition metals missed by 0.4 eV per atom on average, and a compound carries its elements' errors in proportion.", "The states at the Fermi level are averaged over about 0.1 eV.", "The formation energy is relative to hcp Hf, bcc Ta and fcc Ag.", "Our list of phases has no other structure of this formula, so none was compared."], "structure": {"cell": {"a": 3.151, "c": 8.021}, "sites": [["Hf", "2g", 0, 0, 0.2473], ["Ta", "1c", 0.5, 0.5, 0], ["Ag", "1d", 0.5, 0.5, 0.5]], "relaxed_in": "r²SCAN", "before_relaxation": {"source": "a calculated one from the Alexandria database", "space_group": "P4/mmm", "cell": {"a": 3.145, "c": 8.161}, "sites": [["Hf", "2g", 0, 0, 0.2454], ["Ta", "1c", 0.5, 0.5, 0], ["Ag", "1d", 0.5, 0.5, 0.5]]}}, "values": {"formation_energy_eV_per_atom": 0.019, "energy_above_hull_meV_per_atom": 101, "cohesive_energy_eV_per_atom": 5.87, "band_gap_eV": 0.0, "states_at_fermi_level_per_eV_per_atom": 0.64, "unenhanced_sommerfeld_coefficient_mJ_per_K2_per_mol_of_atoms": 1.51, "density_g_per_cm3": 13.47, "volume_Å3_per_atom": 19.91, "magnetic_order": "none", "formation_energy_with_spin_orbit_eV_per_atom": 0.016, "band_gap_with_spin_orbit_eV": 0.0, "states_at_fermi_level_with_spin_orbit_per_eV_per_atom": 0.66, "dimensions_of_bonding": 3, "is_polar": false, "nearest_neighbours_Å": {"Hf–Ta": 2.98, "Hf–Ag": 3.01}, "neighbours": {"Hf": "4 Ta at 2.98 Å, 4 Ag at 3.01 Å and 4 Hf at 3.15 Å [cuboctahedron]", "Ta": "8 Hf at 2.98 Å and 4 Ta at 3.15 Å [cuboctahedron]", "Ag": "8 Hf at 3.01 Å and 4 Ag at 3.15 Å [cuboctahedron]"}, "lowest_mixture_of_other_formulas": [{"formula": "Hf2Ag", "space_group": "I4/mmm", "share_of_atoms": 0.75, "formation_energy_eV_per_atom": -0.105, "structure_is_from": "the Materials Project"}, {"formula": "Ta", "space_group": "P-42_1m", "share_of_atoms": 0.25, "formation_energy_eV_per_atom": -0.01, "lies_below_the_elements_reference": true, "structure_is_from": "the Materials Project"}], "energy_above_that_mixture_meV_per_atom": 101}, "notes_on_the_results": {"notes": ["DFT reaches this structure both by itself and after a learned potential has taken the relaxation's first steps. No distortion of lower symmetry was looked for, except any that an order of spins or orbitals brings, so the crystal may be unstable against one.", "No lower state came from starting with parallel or opposed spins."]}, "run_times": {"relaxation_and_ground_state": ["The learned potential PET-MAD, first guess at the structure, which DFT may not use (4 atoms): 12 s on 4 vCPUs (Intel Xeon).", "r²SCAN single point, 12 runs: from 5 s (4 atoms, 100 k-points, spin-polarised) to 20 s (8 atoms, 256 k-points, spin-polarised, light settings) on 4 vCPUs, summing to 1.8 min.", "r²SCAN relaxation, 2 runs (4 atoms): 7 s (196 k-points, 4 steps) and 12 s (486 k-points, 7 steps) on 4 vCPUs (AMD EPYC).", "r²SCAN relaxation (4 atoms, 2,700 k-points, 6 steps): 15 s on 16 vCPUs (AMD EPYC).", "r²SCAN single point with band energies (4 atoms, 588 k-points, bands at 256 k-points): 10 s on 4 vCPUs (AMD EPYC).", "r²SCAN single point with density of states (4 atoms, 2,000 k-points): 16 s on 4 vCPUs (Intel Xeon).", "r²SCAN+SOC single point with density of states (4 atoms, 2,000 k-points): 20 s on 16 vCPUs (AMD EPYC).", "Together these used 20 vCPU-minutes."]}}